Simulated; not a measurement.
{"formula": "Ta2W2O11", "space_group": "R-3m", "property": "effective masses", "method": {"name": "r²SCAN+rVV10 without spin–orbit coupling or phonons, as the bare bands' conductivity masses, averaged over each edge's carriers at 300 K", "program": "The DFT code and BoltzTraP2 26.3.1"}, "notes": ["A carrier's mass is the harmonic mean over directions.", "The distance to the next band is the least at one k-point, among the states within 0.1 eV of the edge.", "Spin–orbit coupling on its heavy atoms can change the masses markedly.", "Coordinates of k are in the reciprocal axes of the conventional cell.", "The remaining notes are on the crystal's structure and ground state.", "In a wide-gap oxide of Ti, V, Nb, Ta, Mo or W, the gap in r²SCAN+rVV10 is typically 0 to 15% below the measured edge of absorption, by our tests.", "With spin–orbit coupling a gap in r²SCAN+rVV10 is usually too narrow, so it needn't be nearer the real one than the gap without."], "caution": "Some of these results are doubtful; see the notes after them.", "values": {"electron_mass_mₑ": 0.86, "electron_masses_by_direction_mₑ": {"in the ab plane": 0.68, "along c": 1.8}, "electron_density_of_states_mass_mₑ": 1.4, "effective_density_of_conduction_states_at_300_K_per_cm3": 4.2e+19, "conduction_bottom_at": "Γ", "distance_to_the_next_conduction_band_eV": 0.0, "hole_mass_mₑ": 3.6, "hole_masses_by_direction_mₑ": {"in the ab plane": 2.7, "along c": 13}, "hole_density_of_states_mass_mₑ": 14, "effective_density_of_valence_states_at_300_K_per_cm3": 1.3e+21, "valence_top_at": "zone-boundary point k = (0, 0, 1.5)", "distance_to_the_next_valence_band_eV": 0.01}, "structure": {"cell": {"a": 5.644, "c": 24.98}, "sites": [["Ta", "6c", 0, 0, 0.1271], ["W", "6c", 0, 0, 0.3843], ["O", "6c", 0, 0, 0.3153], ["O", "9d", 0.5, 0, 0.5], ["O", "18h", 0.1611, 0.8389, 0.0754]], "relaxed_in": "r²SCAN+rVV10", "starting_structure": "a calculated one from the Open Quantum Materials Database"}, "ground_state": {"method": "r²SCAN+rVV10", "program": "dft", "energy_above_hull_meV_per_atom": 58, "magnetic_order": "none"}, "notes_on_the_results": {"notes": ["Two bands meet at the conduction bottom.", "The valence band comes within 0.02 eV of its top at Γ too."], "on_the_method": {"known_error": "We have no test on bands as narrow as its holes', whose masses depend strongly on the functional, and whose real carriers often hop as small polarons, while in our tests the electrons' masses of 12 semiconductors were 8% off HSE06's."}}, "run_times": {"this_property": ["r²SCAN+rVV10 single point with band energies, 2 runs (15 atoms, 49 k-points): 12 s (bands at 35 k-points) and 18 s (bands at 21 k-points) on 4 vCPUs (AMD EPYC).", "r²SCAN+rVV10 single point with band energies, 4 runs (15 atoms, 49 k-points): from 8 s (bands at 206 k-points) to 19 s (bands at 320 k-points) on 16 vCPUs (AMD EPYC), summing to 45 s.", "BoltzTraP2, band interpolation and Boltzmann transport (15 atoms, 8 bands, 489 irreducible k-points): 22 s on 4 vCPUs (AMD EPYC).", "Together these used 15 vCPU-minutes."]}}